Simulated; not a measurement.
{"formula": "K2Cu2NpTe4", "space_group": "C2/m", "property": "orbital make-up of the electronic states", "method": {"name": "r²SCAN+rVV10, with Löwdin's projections of the states", "program": "our DFT code", "known_error": "In our tests on 61 crystals, our DFT code and VASP agreed within 0.05 eV on a centre and 1 point on a share nine times in ten, but another choice of orbitals often changes a share by 10 to 60% of itself, and typically moves a centre by 0.1 eV, or by 0.3 for an early metal's d and 0.7 for a metal's p."}, "notes": ["Our DFT code projects the states on free atoms' orbitals, made orthogonal by Löwdin's method, and our own script averages over energy, so counts and shares are approximate.", "A shell's centre is the mean energy of the middle 80% of its filled states, over all its element's atoms, and its marks are the means around their 10% and 90% points. Its count includes its share of the bonds, so a formally empty shell has one too.", "Energies are from the valence-band top, and states are counted down to −12 eV, or −17 for K 3p, Np 6d, Te 5s and Te 5p. A shell may have gaps between its marks, so its centre is a mean and needn't be a level. Weight in a distant band can pull a mark far out, and the centre too.", "In reality the 5f states of Np are much changed by spin–orbit coupling and by correlation, which are left out, so their figures are only a rough guide.", "The shares of the highest filled and the lowest empty state are means over any states that are degenerate with them. Those within 0.3 eV can differ, since a flatter band nearby can outweigh that state.", "The rest of the states lies in shells that aren't named, such as most elements' outer s, or in no orbital, as between the atoms. Most metals' empty p shells aren't projected on, so their neighbours' counts and shares take in part of that weight.", "The d shell of Np is wide enough to take in part of the neighbours' states, so its weight in the filled states can be too high.", "These states are calculated without spin–orbit coupling, which would split Te 5p.", "The remaining notes are on the crystal's structure and ground state.", "A partly filled 5f shell has several states in r²SCAN, and a calculation can end in one that is up to 0.1 eV per atom above the lowest, with another gap and another ranking of the magnetic orders.", "The ground state's moments on neptunium are the spins alone, without the orbital moments that spin–orbit coupling brings. The real moments on neptunium, and their order, may be quite different, or they may vanish.", "r²SCAN+rVV10 can choose the wrong magnetic order, or give one to a crystal that really has none."], "caution": "The crystal's structure or ground state is in some doubt; see the notes after the results.", "values": {"filled_shells": {"K 3p": {"electrons_per_atom": 6.0, "centre_eV": -14.56, "lower_mark_eV": -14.6, "upper_mark_eV": -14.5}, "Cu 3d": {"electrons_per_atom": 9.8, "centre_eV": -2.28, "lower_mark_eV": -3.3, "upper_mark_eV": -1.1}, "Np 6d": {"electrons_per_atom": 2.4, "centre_eV": null, "lower_mark_eV": null, "upper_mark_eV": -1.2}, "Np 5f": {"electrons_per_atom": 4.1, "centre_eV": -1.28, "lower_mark_eV": -2.1, "upper_mark_eV": -0.7}, "Te 5s": {"electrons_per_atom": 1.7, "centre_eV": -11.04, "lower_mark_eV": -11.6, "upper_mark_eV": -9.1}, "Te 5p": {"electrons_per_atom": 4.7, "centre_eV": -2.62, "lower_mark_eV": -4.3, "upper_mark_eV": -0.8}}, "shares_within_0.3_eV_of_the_valence_band_top_percent": {"Te 5p": 49, "Cu 3d": 30, "Np 5f": 13, "Np 6d": 4, "the rest": 2}, "shares_within_0.3_eV_of_the_conduction_band_bottom_percent": {"Np 5f": 72, "Te 5p": 18, "Cu 3d": 4, "Np 6d": 2, "Te 5s": 1, "the rest": 3}, "shares_of_the_highest_filled_state_percent": {"Te 5p": 46, "Np 5f": 28, "Cu 3d": 25, "the rest": 2}, "shares_of_the_lowest_empty_state_percent": {"Np 5f": 75, "Te 5p": 17, "Cu 3d": 3, "Te 5s": 1, "the rest": 4}}, "structure": {"cell": {"a": 15.731, "b": 4.316, "c": 8.35, "beta": 109.86}, "sites": [["K", "4i", 0.1346, 0, 0.5599], ["Cu", "4i", 0.3161, 0, 0.0082], ["Np", "2a", 0, 0, 0], ["Te", "4i", 0.2029, 0, 0.1842], ["Te", "4i", 0.4775, 0, 0.2426]], "relaxed_in": "r²SCAN+rVV10", "starting_structure": "a calculated one from the Alexandria database"}, "ground_state": {"method": "r²SCAN+rVV10", "program": "our DFT code", "energy_above_hull_meV_per_atom": 0, "magnetic_order": "antiferromagnetic"}, "notes_on_the_results": {"notes": ["Part of Np 6d lies far down, among the s bands, which pull its lower mark down to −10.9 eV, and can pull its centre too, which comes out at −3.64 eV, so neither is given as a value.", "The highest energy at which K 3p holds most of the states is −14.51 eV, and the next band begins 2.50 eV above that.", "The remaining notes are on the crystal's structure and ground state.", "Against the structure on which the magnetic orders were first compared, the lowest one's relaxation strains the crystal by up to 1.3% and shifts atoms by up to 0.05 Å.", "The ground state's band edges weren't searched for again with spin–orbit coupling, so its gap with that may be too wide.", "In r²SCAN+rVV10, a gap as narrow as this crystal's is often half the real one, or less."]}, "run_times": {"this_property": ["Our DFT code, r²SCAN+rVV10 single point with density of states (18 atoms, 4×4×4 k-mesh, 448-point k-mesh for the density of states, spin-polarised): 6.8 min on 16 vCPUs (Intel Xeon)."]}}